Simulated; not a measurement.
{"formula": "LuRhGe", "space_group": "Pnma", "property": "relaxed structure and formation energy", "method": {"name": "r²SCAN", "program": "dft", "known_error": "On alloys and other crystals with few anions or none in our tests, it missed measured formation enthalpies by 0.05 eV per atom and volumes by 1.5% on average. Its competing phases and elements may have used any of our builds. Put on one zero, their energies agreed within 0.13 meV per atom in nine of ten, but about one magnetic run in fifty ended in another state."}, "notes": ["A learned potential took the relaxation's first steps, and DFT finished it. No distortion of lower symmetry was looked for, except any that an order of spins or orbitals brings, so the crystal may be unstable against one.", "The hull is built from a list of measured and predicted phases of these elements, in the same method. Most of those were relaxed by a learned potential and then loosely by DFT, which in a few left the potential's cell as it was.", "In our tests the cohesive energies of 22 transition metals missed by 0.4 eV per atom on average, and a compound carries its elements' errors in proportion.", "The states at the Fermi level are averaged over about 0.1 eV.", "The formation energy is relative to hcp Lu (ferromagnetic in r²SCAN, unlike the real metal; the moments lower that metal by about 25 meV per Lu atom), fcc Rh and diamond Ge."], "values": {"formation_energy_eV_per_atom": -1.04, "energy_above_hull_meV_per_atom": 0, "cohesive_energy_eV_per_atom": 5.59, "band_gap_eV": 0.0, "states_at_fermi_level_per_eV_per_atom": 0.34, "unenhanced_sommerfeld_coefficient_mJ_per_K2_per_mol_of_atoms": 0.81, "density_g_per_cm3": 10.91, "volume_Å3_per_atom": 17.79, "magnetic_order": "none", "dimensions_of_bonding": 3, "is_polar": false, "nearest_neighbours_Å": {"Rh–Ge": 2.51, "Lu–Ge": 2.93}, "neighbours": {"Lu": "5 Ge (2 at 2.93, 1 at 2.95 and 2 at 2.96 Å), 6 Rh at 2.95 to 3.25 Å and 4 Lu (2 at 3.47 and 2 at 3.61 Å) [1 more Ge at 3.45 Å]", "Rh": "4 Ge (2 at 2.51, 1 at 2.52 and 1 at 2.59 Å), 6 Lu at 2.95 to 3.25 Å and 2 Rh at 3.13 Å", "Ge": "4 Rh (2 at 2.51, 1 at 2.52 and 1 at 2.59 Å) and 5 Lu (2 at 2.93, 1 at 2.95 and 2 at 2.96 Å) [1 more Lu at 3.45 Å]"}, "shortest_distances_of_other_pairs_Å": {"Ge–Ge": 3.94}, "lowest_mixture_of_other_formulas": [{"formula": "Lu3Rh2Ge3", "space_group": "Cmcm", "share_of_atoms": 0.381, "formation_energy_eV_per_atom": -1.0, "structure_is_by_analogy": true}, {"formula": "Lu4Rh4Ge3", "space_group": "C2/c", "share_of_atoms": 0.349, "formation_energy_eV_per_atom": -1.009, "structure_is_by_analogy": true}, {"formula": "Lu4Rh7Ge6", "space_group": "Im-3m", "share_of_atoms": 0.27, "formation_energy_eV_per_atom": -0.999, "structure_is_from": "the Materials Project"}], "energy_above_that_mixture_meV_per_atom": -38}, "measured": ["Measured at an unlisted temperature: a = 6.736 Å, b = 4.216 Å and c = 7.493 Å (Journal of Alloys and Compounds 296, 4, 2000; COD 1521569). The relaxed volume is 0.3% larger. In the measured cell, the relaxed fractional coordinates put every atom within 0.03 Å of its measured place.", "Measured: volume 17.73 Å³/atom (diffraction)."], "structure": {"cell": {"a": 6.747, "b": 4.219, "c": 7.498}, "sites": [["Lu", "4c", 0.0071, 0.25, 0.1951], ["Rh", "4c", 0.1557, 0.25, 0.565], ["Ge", "4c", 0.2847, 0.25, 0.8911]], "relaxed_in": "r²SCAN", "before_relaxation": {"source": "a measured one from the Crystallography Open Database", "space_group": "Pnma", "cell": {"a": 6.736, "b": 4.216, "c": 7.493}, "sites": [["Lu", "4c", 0.006, 0.25, 0.199], ["Rh", "4c", 0.155, 0.25, 0.561], ["Ge", "4c", 0.288, 0.25, 0.893]]}}, "notes_on_the_results": {"notes": ["Another structure of this formula, one built by analogy with a form of ScRhGe, in space group P-62m, lies 9 meV per atom above the crystal.", "The relaxed crystal is itself among the listed phases, one from the Materials Project, and the Materials Project or the COD lists a sample in its space group.", "No lower state came from starting with parallel spins."]}, "run_times": {"relaxation_and_ground_state": ["r²SCAN single point, 4 runs (12 atoms): from 19 s (160 k-points, light settings) to 36 s (160 k-points, spin-polarised, light settings) on 4 vCPUs (AMD EPYC), summing to 1.8 min.", "r²SCAN single point (12 atoms, 432 k-points): 12 s on 16 vCPUs (AMD EPYC).", "r²SCAN relaxation (12 atoms, 200 k-points, 5 steps): 17 s on 16 vCPUs (AMD EPYC).", "r²SCAN single point with band energies (12 atoms, 224 k-points, bands at 198 k-points): 17 s on 16 vCPUs (AMD EPYC).", "Together these used 19 vCPU-minutes."]}}